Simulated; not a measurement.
{"guest": "Ge", "face": "RuAl(110)", "about": "Ge in place of Ru, from the face inwards. That bears on whether it gathers at the face of a growing film of RuAl, or is buried in it. The face was cut from the crystal with a = 2.99 Å, with Al and Ru outermost. In r²SCAN+rVV10 a thinner clean slab has a lower magnetic state, which isn't used.", "method": "Plane-wave PAW DFT in VASP 6.6.1, with its usual datasets at 450 eV. rev-vdW-DF2 made the structures, from the proposals of the learned potential PET-MAD. RPBE, BEEF-vdW and r²SCAN+rVV10 are single points on those, with all lengths scaled to each one's own lattice. The face is an ideal one, in a small cell with no other defect, and energies are electronic unless they say otherwise. The slab is Al36Ru36, 10.6 Å thick with its lowest 24 atoms held, in a cell of 0.76 nm² by 24.1 Å. Its k-mesh is 3×3 for structures and 4×4 shifted for energies, which are extrapolated from a Gaussian smearing of 0.2 eV, and have a dipole correction. The slab's runs have no spin, and each state was tested for a magnet from one start in rev-vdW-DF2. Against rev-vdW-DF2's, lengths are +1.0% in RPBE, +0.6% in BEEF-vdW, -0.4% in r²SCAN+rVV10. The guest is counted from solid Ge, and the atom that it replaces from solid Ru, which needn't be in equilibrium with this compound.", "search": "One Ru atom was replaced in each of 3 of its planes. At each site, PET-MAD relaxed 32 starts up to 1.5 Å off the site, and DFT the lowest one or two that stayed within 2.4 Å of it and left the other atoms on theirs. Any structure in which whole planes of the film had slid was set aside, even if lower, since these values are for the unfaulted film. The guest may be lower between the atoms, on top of the face, or where a neighbour has filled the site, none of which is sought here, and nor is any barrier.", "known_errors": ["Our check against measurements, mostly quoted ones, had only lone atoms in pure metals, with no halogen and only two on a lattice site. It added the interstitials' zero-point energies. For the deepest H's energy against the enthalpy of solution in the bulk, in 14 cases (H), rev-vdW-DF2 was off by a mean 0.11 eV (24% of their mean size), and by 21% in the changes between them, which met our mark. The first figure is 42% in RPBE, 52% in BEEF-vdW and 23% in r²SCAN+rVV10. For the face's state against the deepest, beside the enthalpy of segregation, in 15 cases (C, S, Si and H), rev-vdW-DF2 was off by a mean 0.29 eV (23% of their mean size), and by 56% in the changes between them, which missed our mark. The first figure is 25% in RPBE, 25% in BEEF-vdW and 30% in r²SCAN+rVV10. Those on a lattice site were off by 0.70 eV (50%) and 0.75 eV (79%), against measurements that we had marked beforehand as weak.", "In random samples, the differences between a case's states and tops moved by a mean 0.01 eV (1% of their mean size) and at most 0.10 eV, in 174 cases, with two more k-points each way in rev-vdW-DF2. Lone atoms' formation energies then moved by a mean 0.01 eV (1% of their mean size) and at most 0.14 eV, in 171 cases. The Bader charges' grid wasn't tested.", "Our DFT code, a second code with its own datasets, differed on the energies between states and tops by a mean 0.02 eV (1% of their mean size) and at most 0.14 eV, in 122 cases, and in r²SCAN+rVV10 by a mean 0.02 eV (1% of their mean size) and at most 0.15 eV, in 122 cases. It didn't repeat the formation energies.", "On lattice sites, a larger slab moved those differences in rev-vdW-DF2 by a mean 0.11 eV (13% of their mean size) and at most 0.53 eV, in 18 cases, and the formation energies by a mean 0.09 eV (5% of their mean size) and at most 0.59 eV, in 20 cases.", "Between the atoms, a larger slab moved those differences in rev-vdW-DF2 by a mean 0.08 eV (4% of their mean size) and at most 0.37 eV, in 9 cases, and the formation energies by a mean 0.05 eV (4% of their mean size) and at most 0.20 eV, in 9 cases.", "With three times the starts, on the same potential, 1 of 119 states and 1 of 15 tops were new or over 0.05 eV lower."], "sites": [{"site_under_the_outermost_atoms_Å": 0.0, "the_guest_lies": "in the site", "formation_energy_eV": {"rev-vdW-DF2": -0.86, "RPBE": -0.68, "BEEF-vdW": -0.64, "r²SCAN+rVV10": -0.9, "range": "0.26 eV, 34% of their mean size", "signs": "agree"}, "energy_over_that_at_4.2_Å_eV": {"rev-vdW-DF2": -1.87, "RPBE": -1.72, "BEEF-vdW": -1.74, "r²SCAN+rVV10": -1.85, "range": "0.15 eV, 8% of their mean size", "signs": "agree"}, "in_rev-vdW-DF2": {"move_off_the_site_Å": 0.17, "height_over_the_clean_face's_outermost_atoms_Å": 0.15, "nearest_neighbours_Å": {"Al": [2.7, 2.7, 2.74, 2.74, 2.8, 2.8], "Ru": [2.86, 2.86, 3.03, 3.03]}, "bader_charge_e": -0.73, "largest_move_of_a_film_atom_Å": 0.16, "it_and_its_neighbours_Å": "Ge 0.00 0.00 0.15; Al -1.55 -2.20 -0.01; Al 1.55 2.20 -0.01; Al 2.65 -0.69 0.01; Al -2.65 0.69 0.01; Al -0.52 1.45 -2.19; Al 0.51 -1.45 -2.19; Ru 0.97 -2.69 0.02; Ru -0.97 2.69 0.02; Ru 1.95 0.69 -2.06; Ru -1.95 -0.69 -2.06"}}, {"site_under_the_outermost_atoms_Å": 2.1, "the_guest_lies": "in the site", "formation_energy_eV": {"rev-vdW-DF2": 0.42, "RPBE": 0.58, "BEEF-vdW": 0.64, "r²SCAN+rVV10": 0.51, "range": "0.22 eV, 41% of their mean size", "signs": "agree"}, "energy_over_that_at_4.2_Å_eV": {"rev-vdW-DF2": -0.59, "RPBE": -0.46, "BEEF-vdW": -0.46, "r²SCAN+rVV10": -0.44, "range": "0.15 eV, 31% of their mean size", "signs": "agree"}, "in_rev-vdW-DF2": {"move_off_the_site_Å": 0.2, "height_over_the_clean_face's_outermost_atoms_Å": -1.92, "nearest_neighbours_Å": {"Ru": [2.55, 2.55, 2.9, 2.91, 3.11, 3.11], "Al": [2.7, 2.7, 2.74, 2.74, 2.83, 2.83, 2.84, 2.84]}, "bader_charge_e": -0.42, "largest_move_of_a_film_atom_Å": 0.42, "it_and_its_neighbours_Å": "Ge 0.00 0.00 -1.92; Ru -1.74 -0.59 -0.15; Ru 1.74 0.60 -0.15; Al -1.53 -2.22 -2.12; Al 1.53 2.22 -2.12; Al 2.62 -0.76 -2.12; Al -2.62 0.76 -2.12; Al 0.51 -1.45 -4.29; Al -0.51 1.45 -4.29; Al -0.56 1.66 0.32; Al 0.56 -1.66 0.33; Ru 0.97 -2.73 -2.09; Ru -0.97 2.74 -2.09; Ru -1.98 -0.70 -4.21; Ru 1.98 0.70 -4.21"}}, {"site_under_the_outermost_atoms_Å": 4.2, "the_guest_lies": "in the site", "formation_energy_eV": {"rev-vdW-DF2": 1.01, "RPBE": 1.04, "BEEF-vdW": 1.09, "r²SCAN+rVV10": 0.96, "range": "0.13 eV, 13% of their mean size", "signs": "agree"}, "in_rev-vdW-DF2": {"move_off_the_site_Å": 0.13, "height_over_the_clean_face's_outermost_atoms_Å": -4.1, "nearest_neighbours_Å": {"Al": [2.69, 2.69, 2.7, 2.7, 2.73, 2.73, 2.78, 2.78], "Ru": [2.78, 2.78, 2.94, 2.94, 3.03, 3.03]}, "bader_charge_e": -0.77, "largest_move_of_a_film_atom_Å": 0.21, "it_and_its_neighbours_Å": "Ge 0.00 0.00 -4.10; Al 0.54 -1.53 -1.95; Al -0.54 1.53 -1.95; Al -1.53 -2.22 -4.21; Al 1.53 2.22 -4.21; Al 2.62 -0.75 -4.22; Al -2.62 0.76 -4.22; Al 0.52 -1.46 -6.41; Al -0.52 1.46 -6.41; Ru -1.90 -0.67 -2.18; Ru 1.90 0.67 -2.18; Ru 0.98 -2.77 -4.20; Ru -0.98 2.77 -4.20; Ru -1.96 -0.69 -6.30; Ru 1.96 0.69 -6.30"}}], "run_times": ["rev-vdW-DF2 single points on a crystal at several volumes in VASP, 3 runs (2 atoms): 370 to 756 s each on 16 vCPUs (AMD EPYC).", "RPBE single points on a crystal at several volumes in VASP, 3 runs (2 atoms): 29 to 45 s each on 16 vCPUs (AMD EPYC).", "BEEF-vdW single points on a crystal at several volumes in VASP, 3 runs (2 atoms): 378 to 414 s each on 16 vCPUs (AMD EPYC).", "r²SCAN+rVV10 single points on a crystal at several volumes in VASP, 3 runs (2 atoms): 96 to 207 s each on 16 vCPUs (AMD EPYC).", "a search with the learned potential PET-MAD, 4 runs (72 atoms): 40 to 50 s each on 16 vCPUs (AMD EPYC, Intel Xeon).", "rev-vdW-DF2 relaxation of a slab in VASP, with the learned potential PET-MAD choosing the steps, 5 runs (72 atoms): 670 to 1,715 s each on 16 vCPUs (AMD EPYC, Intel Xeon).", "rev-vdW-DF2 single point on a slab in VASP, with Bader's charges by critic2, 4 runs (72 atoms): 677 to 1,008 s each on 16 vCPUs (AMD EPYC, Intel Xeon).", "RPBE, BEEF-vdW and r²SCAN+rVV10 single points on a slab in VASP, 4 runs (72 atoms): 2,503 to 5,417 s each on 16 vCPUs (AMD EPYC, Intel Xeon).", "rev-vdW-DF2 test for spin in VASP, 4 runs (72 atoms): 2,292 to 2,730 s each on 16 vCPUs (AMD EPYC, Intel Xeon)."]}